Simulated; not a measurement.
{"formula": "Pt5In", "space_group": "Cmmm", "property": "relaxed structure and formation energy", "method": {"name": "r²SCAN", "program": "our DFT code", "known_error": "On alloys and other crystals with few anions or none in our tests, it missed measured formation enthalpies by 0.05 eV per atom and volumes by 1.5% on average. Its competing phases and elements may have used one too. Put on one zero, their energies agreed within 0.13 meV per atom in nine of ten, but about one magnetic run in fifty ended in another state."}, "notes": ["A learned potential took the relaxation's first steps, and DFT finished it. No distortion of lower symmetry was looked for, except any that an order of spins or orbitals brings, so the crystal may be unstable against one.", "The values with spin–orbit coupling rest on a further run, with no atom moved. All the others leave it out. In our tests on six compounds, our DFT code and VASP differed by 0.01 eV per atom on average in the coupling's effect on the formation energy.", "The hull is built from a list of measured and predicted phases of these elements, in the same method. Most of those were relaxed by a learned potential and then loosely by DFT, which in a few left the potential's cell as it was.", "In our tests the cohesive energies of 22 transition metals missed by 0.4 eV per atom on average, and a compound carries its elements' errors in proportion.", "The states at the Fermi level are averaged over about 0.1 eV.", "A label such as Pt1 counts that element's sites, in the structure's order.", "The formation energy is relative to fcc Pt and tetragonal In.", "Our list of phases has no other structure of this formula, so none was compared."], "values": {"formation_energy_eV_per_atom": -0.285, "energy_above_hull_meV_per_atom": 4, "cohesive_energy_eV_per_atom": 5.42, "band_gap_eV": 0.0, "states_at_fermi_level_per_eV_per_atom": 0.97, "unenhanced_sommerfeld_coefficient_mJ_per_K2_per_mol_of_atoms": 2.28, "density_g_per_cm3": 19.0, "volume_Å3_per_atom": 15.88, "magnetic_order": "none", "formation_energy_with_spin_orbit_eV_per_atom": -0.259, "band_gap_with_spin_orbit_eV": 0.0, "states_at_fermi_level_with_spin_orbit_per_eV_per_atom": 0.93, "dimensions_of_bonding": 3, "is_polar": false, "nearest_neighbours_Å": {"Pt–Pt": 2.78, "Pt–In": 2.81}, "neighbours": {"Pt1": "8 Pt (4 at 2.79 and 4 at 2.86 Å) and 4 In at 2.82 Å [cuboctahedron]", "Pt2": "10 Pt at 2.78 to 2.86 Å and 2 In at 2.84 Å [cuboctahedron]", "Pt3": "10 Pt at 2.79 to 2.87 Å and 2 In at 2.81 Å [cuboctahedron]", "In": "12 Pt (4 at 2.81, 4 at 2.82 and 4 at 2.84 Å) [cuboctahedron]"}, "shortest_distances_of_other_pairs_Å": {"In–In": 3.96}, "lowest_mixture_of_other_formulas": [{"formula": "Pt3In", "space_group": "Pm-3m", "share_of_atoms": 0.667, "formation_energy_eV_per_atom": -0.433, "structure_is_from": "the Materials Project"}, {"formula": "Pt", "share_of_atoms": 0.333}], "energy_above_that_mixture_meV_per_atom": 4}, "structure": {"cell": {"a": 4.024, "b": 11.963, "c": 3.959}, "sites": [["Pt", "2a", 0, 0, 0], ["Pt", "4i", 0, 0.3299, 0], ["Pt", "4j", 0, 0.1645, 0.5], ["In", "2c", 0.5, 0, 0.5]], "relaxed_in": "r²SCAN", "before_relaxation": {"source": "a calculated one from the Alexandria database", "space_group": "Cmmm", "cell": {"a": 4.047, "b": 12.115, "c": 3.987}, "sites": [["Pt", "2a", 0, 0, 0], ["Pt", "4i", 0, 0.3295, 0], ["Pt", "4j", 0, 0.1652, 0.5], ["In", "2c", 0.5, 0, 0.5]]}}, "notes_on_the_results": {"notes": ["The relaxed crystal is itself among the listed phases, one from Alexandria.", "No lower state came from starting with parallel or opposed spins."]}, "run_times": {"relaxation_and_ground_state": ["The learned potential PET-MAD, first guess at the structure, which DFT may not use (6 atoms): 17 s on 4 vCPUs (AMD EPYC).", "Our DFT code, r²SCAN single point, 11 runs (6 atoms): from 7 s (324 k-points, light settings) to 19 s (324 k-points, spin-polarised, light settings) on 4 vCPUs (AMD EPYC), summing to 2.4 min.", "Our DFT code, r²SCAN relaxation (6 atoms, 400 k-points, 5 steps): 14 s on 4 vCPUs (AMD EPYC).", "Our DFT code, r²SCAN single point with band energies (6 atoms, 480 k-points, bands at 358 k-points): 7 s on 16 vCPUs (AMD EPYC).", "Our DFT code, r²SCAN single point with density of states (6 atoms, 192 k-points, 1,536-point k-mesh for the density of states): 12 s on 4 vCPUs (AMD EPYC).", "Our DFT code, r²SCAN+SOC single point with density of states (6 atoms, 192 k-points, 1,536-point k-mesh for the density of states): 16 s on 16 vCPUs (AMD EPYC).", "Together these used 18 vCPU-minutes."]}}